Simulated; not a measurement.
{"material": "amorphous La₀.₇Sr₀.₃O₁.₃₅ on GaN", "family": "amorphous insulators on GaN and silicon carbide", "design": {"channel": "GaN", "host": "La", "guest": "Sr", "share": 0.3, "nitrogen": 0}, "what": "one cell of amorphous La₀.₇Sr₀.₃O₁.₃₅", "formula": "La28Sr12O54", "method": "Quenched from the melt with the learned potential PET-MAD, which also gave the vibrations, and relaxed with its cell in r²SCAN (our DFT code). The gap with vibrations is from one snapshot, so its difference from the gap at rest is noisy. A gap is at Γ. It passes over one filled level for every 20 anions, and up to as many empty ones that are spread over fewer than ten atoms. The optical permittivity is from r²SCAN in VASP.", "check_against_measurements": {"summary": "Barriers for holes were compared with 18 photoemission values from three groups, mostly of simple oxides on GaN. A change of insulator within one group's values was 0.63 eV off, against 1.03 eV for predicting no change, but among the metal oxides alone it was hardly better than predicting no change. Barriers for electrons failed the same check (1.6 eV off, no better than no change), and oxynitrides, the interface's own dipole and the other properties are unchecked.", "properties": {"barrier for holes": {"bar": "missed, with an error in a change of 0.63 eV, where 0.5 was allowed and predicting no change gives 1.03", "least_change_taken_as_resolved": "0.65 eV"}}, "failed": {"barrier for electrons": "an error in a change of 1.63 eV, against a bar of 0.50 and 1.60 for predicting no change"}}, "known_limit": "Against 12 measured cases on GaN and SiC, ten of this method's conduction edges were within about 0.8 eV, as often high as low. MgO's was about 3 eV too low, and that of an oxide of Al and Ti 1.5 eV too high. So a change in the barrier for electrons between insulators was no better than predicting none.", "caveats": ["By our own rule, a cell is partly crystallised if its cations' strongest Bragg peak is over half a perfect crystal's. Glassy ones have 0.15 to 0.4 of it, and some lie between.", "The hybrid's gaps of these glasses can miss those of real films by about 2 eV either way. Silica's is 9.9 eV against a measured 8.9 (Afanas'ev and Stesmans, 2000), and MgO's barriers on GaN are 2.3 eV for holes and 0.1 for electrons, against a measured 1.2 and 2.8 (Supardan and colleagues, 2019)."], "quench_ps": 13.8, "partly_crystallised": false, "density_g_cm3": 5.061, "optical_permittivity_zz": 3.619, "gap_ev": {"r2scan": 2.958, "hse06": 3.868, "dielectric_dependent_pbe0": 4.809, "dielectric_dependent_pbe0_with_vibrations": 4.809}, "cations": {"La": {"anions_around": 5.714, "median_bond_angstrom": 2.426}, "Sr": {"anions_around": 5.167, "median_bond_angstrom": 2.516}}, "largest_force_left_ev_angstrom": 0.03, "structure_from_learned_potential": {"lattice_angstrom": [[12.433, 0.0, 0.0], [0.0, 12.433, 0.0], [0.0, 0.0, 12.433]], "sites_fractional": [["La", 0.3189, 0.4703, 0.2468], ["Sr", 0.3747, 0.0737, 0.748], ["Sr", 0.3862, 0.3295, 0.5024], ["La", 0.626, 0.4842, 0.6036], ["Sr", 0.1242, 0.6534, 0.2252], ["La", 0.9779, 0.4081, 0.763], ["La", 0.5862, 0.2483, 0.7834], ["La", 0.0673, 0.953, 0.2353], ["O", 0.0203, 0.5838, 0.6831], ["La", 0.3336, 0.8974, 0.2389], ["O", 0.497, 0.3693, 0.672], ["O", 0.2702, 0.5813, 0.1085], ["La", 0.8677, 0.4285, 0.4477], ["Sr", 0.7254, 0.5065, 0.9039], ["O", 0.0121, 0.0088, 0.5772], ["O", 0.9369, 0.6448, 0.1559], ["O", 0.9329, 0.4813, 0.9585], ["La", 0.8554, 0.9465, 0.4778], ["O", 0.6416, 0.3281, 0.9432], ["Sr", 0.1595, 0.4442, 0.0143], ["La", 0.912, 0.4464, 0.1527], ["O", 0.1081, 0.2407, 0.0428], ["La", 0.4399, 0.9614, 0.5243], ["O", 0.4946, 0.4967, 0.1768], ["O", 0.7829, 0.686, 0.8436], ["Sr", 0.2142, 0.8607, 0.9508], ["Sr", 0.6787, 0.9833, 0.7094], ["O", 0.4651, 0.801, 0.4355], ["La", 0.41, 0.1836, 0.2503], ["La", 0.3116, 0.3685, 0.7441], ["O", 0.1649, 0.4585, 0.8213], ["La", 0.6432, 0.168, 0.4641], ["O", 0.5266, 0.6435, 0.6361], ["La", 0.1276, 0.2632, 0.2361], ["O", 0.6676, 0.0978, 0.8695], ["O", 0.2078, 0.7041, 0.5892], ["Sr", 0.0123, 0.1898, 0.4965], ["La", 0.8525, 0.666, 0.6807], ["O", 0.9722, 0.8479, 0.3664], ["La", 0.6086, 0.926, 0.2778], ["O", 0.3417, 0.7359, 0.8643], ["O", 0.6818, 0.0923, 0.2328], ["O", 0.7299, 0.8128, 0.358], ["O", 0.8281, 0.135, 0.451], ["O", 0.5495, 0.125, 0.6326], ["O", 0.2653, 0.2197, 0.6589], ["O", 0.4897, 0.8338, 0.1597], ["O", 0.9831, 0.5787, 0.4052], ["O", 0.2301, 0.0448, 0.8788], ["O", 0.0948, 0.4461, 0.1953], ["La", 0.8574, 0.6847, 0.3216], ["La", 0.9588, 0.1689, 0.9777], ["O", 0.7855, 0.4729, 0.7187], ["O", 0.4106, 0.246, 0.8607], ["La", 0.6356, 0.7697, 0.522], ["O", 0.0072, 0.3761, 0.5673], ["O", 0.4892, 0.501, 0.4409], ["O", 0.3031, 0.3326, 0.1077], ["Sr", 0.1213, 0.0983, 0.722], ["Sr", 0.9354, 0.6839, 0.9652], ["O", 0.2746, 0.971, 0.6152], ["O", 0.245, 0.5915, 0.3729], ["O", 0.453, 0.024, 0.3412], ["La", 0.3738, 0.639, 0.5036], ["O", 0.9935, 0.2232, 0.8021], ["O", 0.1824, 0.833, 0.1412], ["O", 0.0834, 0.7524, 0.8675], ["O", 0.9422, 0.3189, 0.312], ["O", 0.9456, 0.046, 0.1184], ["O", 0.2757, 0.2989, 0.3423], ["O", 0.8391, 0.259, 0.093], ["O", 0.6456, 0.9748, 0.4797], ["O", 0.2892, 0.4809, 0.5938], ["La", 0.6619, 0.1681, 0.0428], ["La", 0.6055, 0.4406, 0.3146], ["O", 0.697, 0.3577, 0.4789], ["O", 0.4862, 0.1922, 0.0836], ["O", 0.0434, 0.1148, 0.3225], ["La", 0.1202, 0.5322, 0.5189], ["O", 0.7901, 0.8402, 0.6171], ["La", 0.861, 0.1561, 0.2543], ["La", 0.1407, 0.8738, 0.5296], ["Sr", 0.4404, 0.6634, 0.0689], ["La", 0.1864, 0.6466, 0.7689], ["O", 0.5364, 0.5763, 0.9191], ["O", 0.7512, 0.6126, 0.5158], ["O", 0.5283, 0.8753, 0.68], ["O", 0.5233, 0.2742, 0.3632], ["La", 0.2899, 0.1682, 0.0077], ["O", 0.2102, 0.9054, 0.3721], ["O", 0.2667, 0.0718, 0.1711], ["Sr", 0.4736, 0.393, 0.0109], ["La", 0.5112, 0.7198, 0.8029], ["O", 0.7827, 0.5023, 0.2825]]}, "structure_after_r2scan": {"lattice_angstrom": [[12.351, -0.422, -0.245], [-0.422, 12.325, -0.004], [-0.245, -0.004, 12.53]], "sites_fractional": [["La", 0.3212, 0.4824, 0.2409], ["Sr", 0.4049, 0.9418, 0.808], ["Sr", 0.3799, 0.3258, 0.4916], ["La", 0.6316, 0.4729, 0.599], ["Sr", 0.1058, 0.6432, 0.2281], ["La", 0.975, 0.4115, 0.7578], ["La", 0.5201, 0.2228, 0.775], ["La", 0.0929, 0.9729, 0.2488], ["O", 0.0222, 0.6131, 0.6822], ["La", 0.3305, 0.8008, 0.2876], ["O", 0.4826, 0.3689, 0.6684], ["O", 0.2754, 0.6138, 0.1152], ["La", 0.8732, 0.4056, 0.4301], ["Sr", 0.7232, 0.4823, 0.8912], ["O", 0.0341, 0.0112, 0.5848], ["O", 0.9203, 0.6451, 0.1536], ["O", 0.9232, 0.4853, 0.9475], ["La", 0.8706, 0.9615, 0.4817], ["O", 0.6206, 0.3059, 0.9185], ["Sr", 0.1603, 0.4578, 0.0056], ["La", 0.9017, 0.4432, 0.1415], ["O", 0.0978, 0.2575, 0.0249], ["La", 0.4324, 0.9674, 0.5298], ["O", 0.494, 0.5081, 0.1718], ["O", 0.7581, 0.685, 0.8391], ["Sr", 0.2355, 0.8445, 0.0041], ["Sr", 0.6787, 0.9972, 0.6955], ["O", 0.4696, 0.8014, 0.4325], ["La", 0.3972, 0.1685, 0.2519], ["La", 0.286, 0.3734, 0.7228], ["O", 0.1655, 0.4804, 0.8107], ["La", 0.6403, 0.1658, 0.4489], ["O", 0.5555, 0.6373, 0.6428], ["La", 0.1215, 0.2651, 0.2217], ["O", 0.5899, 0.0622, 0.8622], ["O", 0.2266, 0.712, 0.6006], ["Sr", 0.0553, 0.2013, 0.5144], ["La", 0.8496, 0.6692, 0.6781], ["O", 0.9902, 0.8506, 0.3897], ["La", 0.599, 0.9242, 0.2836], ["O", 0.3765, 0.7588, 0.8793], ["O", 0.678, 0.0797, 0.2094], ["O", 0.7354, 0.8173, 0.353], ["O", 0.8314, 0.1492, 0.4417], ["O", 0.5479, 0.1263, 0.6108], ["O", 0.2308, 0.2315, 0.6208], ["O", 0.4694, 0.8326, 0.17], ["O", 0.9905, 0.5724, 0.3909], ["O", 0.2508, 0.0163, 0.9007], ["O", 0.0893, 0.4538, 0.1784], ["La", 0.8568, 0.6843, 0.3273], ["La", 0.9498, 0.1676, 0.9677], ["O", 0.7925, 0.4747, 0.7142], ["O", 0.3628, 0.2703, 0.8606], ["La", 0.6452, 0.7767, 0.5199], ["O", 0.0102, 0.3904, 0.5688], ["O", 0.4898, 0.5056, 0.4431], ["O", 0.2985, 0.3542, 0.1002], ["Sr", 0.1597, 0.0836, 0.732], ["Sr", 0.9249, 0.687, 0.9675], ["O", 0.2859, 0.9645, 0.6466], ["O", 0.2647, 0.6307, 0.3664], ["O", 0.4816, 0.0454, 0.3625], ["La", 0.3876, 0.635, 0.5239], ["O", 0.995, 0.2282, 0.7962], ["O", 0.176, 0.8281, 0.1803], ["O", 0.0969, 0.7452, 0.9027], ["O", 0.935, 0.3191, 0.2834], ["O", 0.9653, 0.0547, 0.1218], ["O", 0.2721, 0.3065, 0.3292], ["O", 0.8231, 0.2428, 0.0744], ["O", 0.6624, 0.974, 0.4894], ["O", 0.2818, 0.4795, 0.568], ["La", 0.6362, 0.152, 0.0293], ["La", 0.6013, 0.4505, 0.3142], ["O", 0.6963, 0.359, 0.472], ["O", 0.4652, 0.1864, 0.0799], ["O", 0.0426, 0.1226, 0.3384], ["La", 0.1155, 0.5545, 0.5256], ["O", 0.8017, 0.8489, 0.6226], ["La", 0.8615, 0.1449, 0.2447], ["La", 0.1463, 0.8754, 0.5317], ["Sr", 0.4526, 0.6688, 0.0571], ["La", 0.192, 0.6698, 0.7827], ["O", 0.5431, 0.5639, 0.9178], ["O", 0.7588, 0.6197, 0.5094], ["O", 0.5331, 0.8685, 0.6774], ["O", 0.517, 0.2821, 0.3475], ["La", 0.2726, 0.1742, 0.0011], ["O", 0.255, 0.9265, 0.3998], ["O", 0.2267, 0.1038, 0.1744], ["Sr", 0.4703, 0.3902, 0.0083], ["La", 0.5629, 0.7086, 0.8091], ["O", 0.7821, 0.4949, 0.2792]]}, "run_times": ["r²SCAN and HSE06 on the channel's crystal in our DFT code (4 atoms): 11 s on 16 vCPUs (Intel Xeon).", "melt, quench and vibrations of the glass with PET-MAD, 6 runs (94 atoms): 1,243 to 1,308 s each on 4 vCPUs (AMD EPYC).", "r²SCAN relaxation of the glass in our DFT code, 6 runs (94 atoms): 327 to 1,416 s each on 16 vCPUs (Intel Xeon).", "levels of the glass in our DFT code, once with HSE06 and twice with dielectric-dependent PBE0, 6 runs (94 atoms): 475 to 871 s each on 16 vCPUs (Intel Xeon).", "melt and quench of the insulator on the channel with PET-MAD, 10 runs (271 atoms): 1,088 to 3,367 s each on 16 vCPUs (AMD EPYC).", "r²SCAN relaxation of the stack in our DFT code, 10 runs (361 atoms): 724 to 1,873 s each on 16 vCPUs (Intel Xeon)."]}